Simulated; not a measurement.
{"formula": "Mg4MnNb3N8", "space_group": "R-3m", "property": "orbital make-up of the electronic states", "method": {"name": "r²SCAN, with Löwdin's projections of the states", "program": "our DFT code", "known_error": "In our tests on 61 crystals, our DFT code and VASP agreed within 0.05 eV on a centre and 1 point on a share nine times in ten, but another choice of orbitals often changes a share by 10 to 60% of itself, and typically moves a centre by 0.1 eV, or by 0.3 for an early metal's d and 0.7 for a metal's p."}, "notes": ["Our DFT code projects the states on free atoms' orbitals, made orthogonal by Löwdin's method, and our own script averages over energy, so counts and shares are approximate.", "A shell's centre is the mean energy of the middle 80% of its filled states, over all its element's atoms, and its marks are the means around their 10% and 90% points. Its count includes its share of the bonds, so a formally empty shell has one too.", "What a shell has below the lowest energy that is counted, as in the 2s bands of N, O and F, is left out, so its count can be short.", "Energies are from the Fermi level, and states are counted down to −12 eV. A shell may have gaps between its marks, so its centre is a mean and needn't be a level. Weight in a distant band can pull a mark far out, and the centre too.", "Densities of states are of both spins, and are converged to about 5%, except beside narrow peaks and in dips. Those at the Fermi level are averaged over about 0.1 eV, so beside a steep edge they take in its tail.", "The rest of the states lies in shells that aren't named, such as most elements' outer s, or in no orbital, as between the atoms. Most metals' empty p shells aren't projected on, so their neighbours' counts and shares take in part of that weight.", "The remaining notes are on the crystal's structure and ground state.", "r²SCAN can give a metal moments that are too large, or that the real one lacks, and can choose the wrong order."], "caution": "The crystal's structure or ground state is in some doubt; see the notes after the results.", "structure": {"cell": {"a": 6.141, "c": 15.227}, "sites": [["Mg", "3a", 0, 0, 0], ["Mg", "9e", 0.5, 0, 0], ["Mn", "3b", 0, 0, 0.5], ["Nb", "9d", 0.5, 0, 0.5], ["N", "6c", 0, 0, 0.2472], ["N", "18h", 0.1693, 0.8307, 0.5791]], "relaxed_in": "r²SCAN", "starting_structure": "a calculated one from the Alexandria database"}, "values": {"filled_shells": {"Mn 3d": {"electrons_per_atom": 5.2, "centre_eV": -3.57, "lower_mark_eV": -5.8, "upper_mark_eV": -0.9}, "Nb 4d": {"electrons_per_atom": 3.1, "centre_eV": -4.95, "lower_mark_eV": -7.0, "upper_mark_eV": -1.0}, "N 2p": {"electrons_per_atom": 4.5, "centre_eV": -4.44, "lower_mark_eV": -6.7, "upper_mark_eV": -2.4}}, "states_at_the_fermi_level_per_eV_per_atom": 0.35, "mean_states_per_eV_per_atom_in_ranges_from_the_fermi_level": {"−1.5 to 0 eV": 0.13, "−0.3 to 0 eV": 0.28, "0 to 0.3 eV": 0.33, "0 to 1.5 eV": 0.33}, "shares_at_the_fermi_level_percent": {"Nb 4d": 45, "N 2p": 32, "Mn 3d": 16, "the rest": 6}, "states_at_the_fermi_level_per_eV_per_atom_of_its_element": {"Mn 3d": 0.91, "Nb 4d": 0.84, "N 2p": 0.22}}, "ground_state": {"method": "r²SCAN", "program": "our DFT code", "energy_above_hull_meV_per_atom": 77, "magnetic_order": "ferromagnetic"}, "notes_on_the_results": {"notes": ["Within 1.5 eV of the Fermi level the density of states, per eV and atom and averaged over about 0.1 eV, is highest (0.41) at +0.90 eV. Unaveraged, it is under 0.002, as in a gap or a very light band, from about −1.68 to −1.03 eV.", "The remaining notes are on the crystal's structure and ground state.", "Without a U, r²SCAN may turn an insulating nitride with moments into a metal: in our tests HSE06 opened a gap of over 0.3 eV in 12 of 40 such metals."]}, "run_times": {"this_property": ["Our DFT code, r²SCAN single point with density of states, 2 runs (16 atoms, 13×13×13 k-mesh for the density of states, spin-polarised): 28 s (7×7×7 k-mesh) and 2.0 min (11×11×11 k-mesh) on 16 vCPUs."]}}